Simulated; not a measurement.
{"formula": "UPuFeIr", "space_group": "F-43m", "property": "orbital make-up of the electronic states", "method": {"name": "r²SCAN, with Löwdin's projections of the states", "program": "our DFT code", "known_error": "In our tests on 61 crystals, our DFT code and VASP agreed within 0.05 eV on a centre and 1 point on a share nine times in ten, but another choice of orbitals often changes a share by 10 to 60% of itself, and typically moves a centre by 0.1 eV, or by 0.3 for an early metal's d and 0.7 for a metal's p."}, "notes": ["Our DFT code projects the states on free atoms' orbitals, made orthogonal by Löwdin's method, and our own script averages over energy, so counts and shares are approximate.", "A shell's centre is the mean energy of the middle 80% of its filled states, over all its element's atoms, and its marks are the means around their 10% and 90% points. Its count includes its share of the bonds, so a formally empty shell has one too.", "Energies are from the Fermi level, and states are counted down to −12 eV, or −17 for U 6d and Pu 6d. A shell may have gaps between its marks, so its centre is a mean and needn't be a level. Weight in a distant band can pull a mark far out, and the centre too.", "In reality the 5f states of U and Pu are much changed by spin–orbit coupling and by correlation, which are left out, so their figures are only a rough guide.", "Densities of states are of both spins, and are converged to about 5%, except beside narrow peaks and in dips. Those at the Fermi level are averaged over about 0.1 eV, so beside a steep edge they take in its tail.", "The rest of the states lies in shells that aren't named, such as most elements' outer s, or in no orbital, as between the atoms. Most metals' empty p shells aren't projected on, so their neighbours' counts and shares take in part of that weight.", "The d shells of U and Pu are wide enough to take in part of the neighbours' states, so their weight in the filled states and at the Fermi level can be too high.", "These states are calculated without spin–orbit coupling, which would split Ir 5d.", "The remaining notes are on the crystal's structure and ground state.", "r²SCAN puts the magnetic metals Cr, Fe and Co too low in energy beside many of their compounds, so one that has been made can seem unstable, most of all where that element is among its competing phases.", "A partly filled 5f shell has several states in r²SCAN, and a calculation can end in one that is up to 0.1 eV per atom above the lowest, with another gap and another ranking of the magnetic orders. In our tests, r²SCAN's volumes for metals with moments on uranium, plutonium or americium ran from 6% too small to 15% too large.", "The ground state's moments on uranium and plutonium are the spins alone, without the orbital moments that spin–orbit coupling brings. The real moments on uranium and plutonium, and their order, may be quite different, and in many such metals they vanish.", "r²SCAN can give a metal moments that are too large, or that the real one lacks, and can choose the wrong order."], "caution": "The crystal's structure or ground state is in some doubt; see the notes after the results.", "structure": {"cell": {"a": 6.514}, "sites": [["U", "4a", 0, 0, 0], ["Pu", "4c", 0.25, 0.25, 0.25], ["Fe", "4b", 0.5, 0.5, 0.5], ["Ir", "4d", 0.75, 0.75, 0.75]], "relaxed_in": "r²SCAN", "starting_structure": "a calculated one from the Alexandria database"}, "values": {"filled_shells": {"U 6d": {"electrons_per_atom": 3.0, "centre_eV": -2.9, "lower_mark_eV": -5.0, "upper_mark_eV": -0.7}, "U 5f": {"electrons_per_atom": 2.9, "centre_eV": -1.35, "lower_mark_eV": -3.6, "upper_mark_eV": -0.4}, "Pu 6d": {"electrons_per_atom": 2.8, "centre_eV": -2.66, "lower_mark_eV": -5.1, "upper_mark_eV": -0.6}, "Pu 5f": {"electrons_per_atom": 5.4, "centre_eV": -1.05, "lower_mark_eV": -2.4, "upper_mark_eV": -0.3}, "Fe 3d": {"electrons_per_atom": 6.5, "centre_eV": -2.9, "lower_mark_eV": -4.4, "upper_mark_eV": -0.8}, "Ir 5d": {"electrons_per_atom": 7.6, "centre_eV": -3.27, "lower_mark_eV": -4.6, "upper_mark_eV": -1.4}}, "states_at_the_fermi_level_per_eV_per_atom": 0.86, "mean_states_per_eV_per_atom_in_ranges_from_the_fermi_level": {"−1.5 to 0 eV": 1.69, "−0.3 to 0 eV": 1.03, "0 to 0.3 eV": 0.95, "0 to 1.5 eV": 2.31}, "shares_at_the_fermi_level_percent": {"Pu 5f": 33, "U 5f": 24, "Fe 3d": 10, "Ir 5d": 9, "Pu 6d": 9, "U 6d": 7, "the rest": 7}, "states_at_the_fermi_level_per_eV_per_atom_of_its_element": {"U 6d": 0.26, "U 5f": 0.83, "Pu 6d": 0.3, "Pu 5f": 1.14, "Fe 3d": 0.35, "Ir 5d": 0.33}}, "ground_state": {"method": "r²SCAN", "program": "our DFT code", "energy_above_hull_meV_per_atom": 54, "magnetic_order": "ferrimagnetic"}, "notes_on_the_results": {"notes": ["Within 1.5 eV of the Fermi level the density of states, per eV and atom and averaged over about 0.1 eV, is highest (4.40) at +1.00 eV. It stays above half of that from +0.68 to +1.28 eV. Within 1.5 eV of the Fermi level it is lowest (0.85) at +0.05 eV.", "The remaining notes are on the crystal's structure and ground state.", "DFT can miss strong correlation in the 5f bands of uranium and plutonium, so the real states at the Fermi level may be quite different."]}, "run_times": {"this_property": ["Our DFT code, r²SCAN single point with density of states (4 atoms, 10×10×10 k-mesh, 18×18×18 k-mesh for the density of states, spin-polarised): 2.2 min on 4 vCPUs (Intel Xeon)."]}}